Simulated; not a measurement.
{"formula": "Ba2Ag2US5", "space_group": "C2/m", "property": "band gap", "method": {"name": "HSE06, without phonons or spin–orbit coupling", "program": "dft", "known_error": "We have no test on such magnets, and in our tests on four magnetic dioxides of actinides HSE06 missed the measured gap by 0.3 eV on average."}, "notes": ["The least direct gap is taken within one spin.", "Spin–orbit coupling, which is left out, splits a partly filled f shell, and may change this gap markedly.", "Coordinates of k are in the reciprocal axes of the conventional cell.", "The remaining notes are on the crystal's structure and ground state.", "A partly filled 5f shell has several states in r²SCAN, and a calculation can end in one that is up to 0.1 eV per atom above the lowest, with another gap and another ranking of the magnetic orders.", "The ground state's moments on uranium are the spins alone, without the orbital moments that spin–orbit coupling brings. The real moments on uranium, and their order, may be quite different, or they may vanish.", "r²SCAN puts the filled 5f levels of uranium too high and the empty ones too low, so the real gap may be much wider than r²SCAN's.", "r²SCAN+rVV10 can choose the wrong magnetic order, or give one to a crystal that really has none."], "caution": "The crystal's structure or ground state is in some doubt; see the notes after the results.", "values": {"band_gap_eV": 1.97, "gap_type": "indirect", "valence_top_at": "Γ", "conduction_bottom_at": "zone-boundary point k = (1, 0, 0)", "least_direct_gap_eV": 2.23, "least_direct_gap_at": "zone-boundary point k = (1, 0, 0)", "band_gap_with_spin_orbit_eV": null}, "structure": {"cell": {"a": 13.864, "b": 4.188, "c": 9.906, "beta": 119.06}, "sites": [["Ag", "4i", 0.4205, 0, 0.6785], ["Ba", "4i", 0.1666, 0, 0.7243], ["U", "2a", 0, 0, 0], ["S", "2d", 0, 0.5, 0.5], ["S", "4i", 0.1672, 0, 0.2896], ["S", "4i", 0.3913, 0, 0.0578]], "relaxed_in": "r²SCAN+rVV10", "starting_structure": "a calculated one, made by putting other elements into a structure from the Materials Project or the Crystallography Open Database and relaxing it with the learned potential PET-OMat"}, "ground_state": {"method": "r²SCAN+rVV10", "program": "dft", "energy_above_hull_meV_per_atom": 0, "band_gap_eV": 0.55, "band_gap_with_spin_orbit_eV": 0.63, "magnetic_order": "ferromagnetic", "kind_of_order_is_decided_in_this_method": false}, "notes_on_the_results": {"notes": ["Both edges belong to the majority spin.", "HSE06 with spin–orbit coupling isn't set up here for magnets. The change that the coupling makes in r²SCAN+rVV10 would leave a gap of 2.05 eV, but what it does to this partly filled shell there needn't hold in HSE06.", "The remaining notes are on the crystal's structure and ground state.", "The magnetic order is undecided, since the lowest states are too close to rank with confidence.", "The gap depends on the order: in r²SCAN+rVV10 and on the same k-points, another state, with opposed spins and no net moment, has a gap that is 0.06 eV wider."]}, "run_times": {"this_property": ["HSE06 single point with band energies, 2 runs (10 atoms, 30 k-points, bands at 6 k-points, spin-polarised): 3.5 to 3.8 min each on 16 vCPUs.", "PBEsol+U single point, 3 runs (10 atoms, 16 k-points, spin-polarised): 7 to 38 s each on 4 vCPUs, summing to 72 s.", "PBEsol+U search for the lowest filling of the orbitals (10 atoms, 16 k-points, spin-polarised, light settings): 1.9 min on 4 vCPUs (AMD EPYC).", "Together these used 2.2 vCPU-hours."]}}